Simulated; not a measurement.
{"formula": "Mg4Se3S", "space_group": "Pm-3m", "property": "band gap under pressure", "method": {"name": "r²SCAN, from cells of slightly less and more volume with the shape and atoms relaxed, at 0 K", "program": "dft", "known_error": "In our tests of r²SCAN on nine mostly stiff crystals without moments, the gap's dE/d ln V was on average 1.0 eV from the measured one and its dE/dP 7 meV per GPa, though a soft crystal's error per GPa can be many times that."}, "notes": ["The remaining notes are on the crystal's structure and ground state.", "The gap in r²SCAN is typically 20 to 30% too narrow, by our tests."], "caution": "The crystal's structure or ground state is in some doubt; see the notes after the results.", "values": {"gap_slope_with_pressure_meV_per_GPa": 26.8, "gap_slope_with_log_volume_eV": -1.85, "least_direct_gap_slope_with_log_volume_eV": -1.85, "hydrostatic_bulk_modulus_GPa": 69.0}, "structure": {"cell": {"a": 5.41}, "sites": [["Mg", "1a", 0, 0, 0], ["Mg", "3c", 0, 0.5, 0.5], ["Se", "3d", 0.5, 0, 0], ["S", "1b", 0.5, 0.5, 0.5]], "relaxed_in": "r²SCAN", "starting_structure": "a calculated one from the Alexandria database"}, "ground_state": {"method": "r²SCAN", "program": "dft", "energy_above_hull_meV_per_atom": 24, "band_gap_eV": 2.6, "magnetic_order": "none"}, "notes_on_the_results": {"notes": ["With 2% less and more volume (steps of 0.02 in ln V), and the shape and atoms relaxed, the pressure changes by +1.44 and −1.32 GPa, which is a bulk modulus of 69.0 GPa.", "The r²SCAN gap changes by +37 meV when squeezed and by −37 meV when stretched, so dE/d ln V is −1.85 eV and dE/dP is 26.8 meV per GPa.", "The gap stays direct, so the least direct gap has nearly the same slope.", "The remaining notes are on the crystal's structure and ground state.", "Another structure of this formula, one from Alexandria in space group Pmn2_1, lies 16 meV per atom below the crystal."]}, "run_times": {"this_property": ["r²SCAN relaxation in a fixed cell, 3 runs (8 atoms, 256 k-points, 1 step): 7 s each on 4 vCPUs (AMD EPYC), summing to 21 s.", "r²SCAN single point with band energies, 3 runs (8 atoms, 54 k-points): from 5 s to 6 s (both of those: bands at 18 k-points) on 4 vCPUs (AMD EPYC), summing to 17 s.", "Together these used 2.5 vCPU-minutes."]}}